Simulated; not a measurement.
{"series": "A free film of a compound in the phase monoclinic (P2₁/c) with (-101) faces, 6 layers of cations thick, at its crystal's own lattice, bare", "what_changes": "the compound", "about": "These values are gathered from the members' own records, and the series may have further members that aren't given here. A pair of members is compared in the methods that have both. The methods disagree on it if two put it in opposite orders, each by more than any stated margin, and it's otherwise too close to tell if one is within that margin. Signs are counted likewise. A percentage is null where the mean size is within the margin. Agreement between methods doesn't show that they're right.", "quantities": [{"quantity": "the mean surface energy of its two faces, in J/m²", "methods_and_checks": ["Single points, in VASP unless another code is named, on r²SCAN+rVV10 structures that the learned potential PET-MAD searched, at 0 K with static nuclei. One-shot HSE06 is HSE06's energy and levels on r²SCAN+rVV10's orbitals, without self-consistency. r²SCAN+rVV10's bare surface energies, as means over Wulff shapes, against 17 measured on oxides, nearly all by calorimetry on powders: 28% off on average (our mark is 25%), and 7 are too large in size; the changes between them are 79% off (mark 50%), and 37 of 49 go the right way. This missed our marks. The measurements disagree too: monoclinic ZrO2 has 3.45 J/m² by its heat of solution (Radha et al., 2009), and 1.93 by that of adsorbing water (Drazin and Castro, 2015). r²SCAN+rVV10's shifts of the outer atoms, against 18 from diffraction on TiO2, Al2O3, MgO and ZnO: 64% off on average (our mark is 40%), and 12 are too large in size; 16 of 18 have the right sign. This missed our marks. A search with twice the effort, from another seed, found a lower form, by over 0.02 J/m², in 0 of 40 bare films that keep their phase. The largest gain was 0.00 J/m², or 0% of their mean surface energy. The records give the forms so found, but a film with no such start may have missed as much."], "members": [{"member": "HfO2", "r²SCAN+rVV10": 1.788, "r²SCAN": 1.584, "PBEsol": 1.442, "LDA": 1.606, "one-shot HSE06": 1.448, "HSE06": 1.443}, {"member": "ZrO2", "r²SCAN+rVV10": 1.603, "r²SCAN": 1.416, "PBEsol": 1.29, "LDA": 1.46, "one-shot HSE06": 1.313, "HSE06": 1.312}, {"member": "Hf0.5Zr0.5O2", "r²SCAN+rVV10": 1.683, "r²SCAN": 1.487, "PBEsol": 1.356, "LDA": 1.525, "one-shot HSE06": 1.367, "HSE06": 1.363}], "agreement": {"margin": 0.02, "all methods": {"on_each_member's_sign": {"agree": 3, "disagree": 0}, "on_each_pair's_order": {"agree": 3, "disagree": 0}}, "r²SCAN against r²SCAN+rVV10": {"on_each_member's_sign": {"agree": 3, "disagree": 0}, "on_each_pair's_order": {"agree": 3, "disagree": 0}, "mean_difference": -0.196, "mean_absolute_difference_as_percent_of_the_mean_size": 11.6, "mean_absolute_difference_in_changes_between_members_as_percent_of_their_mean_size": 9.2}, "PBEsol against r²SCAN+rVV10": {"on_each_member's_sign": {"agree": 3, "disagree": 0}, "on_each_pair's_order": {"agree": 3, "disagree": 0}, "mean_difference": -0.329, "mean_absolute_difference_as_percent_of_the_mean_size": 19.4, "mean_absolute_difference_in_changes_between_members_as_percent_of_their_mean_size": 17.8}, "LDA against r²SCAN+rVV10": {"on_each_member's_sign": {"agree": 3, "disagree": 0}, "on_each_pair's_order": {"agree": 3, "disagree": 0}, "mean_difference": -0.161, "mean_absolute_difference_as_percent_of_the_mean_size": 9.5, "mean_absolute_difference_in_changes_between_members_as_percent_of_their_mean_size": 21.1}, "one-shot HSE06 against r²SCAN+rVV10": {"on_each_member's_sign": {"agree": 3, "disagree": 0}, "on_each_pair's_order": {"agree": 3, "disagree": 0}, "mean_difference": -0.315, "mean_absolute_difference_as_percent_of_the_mean_size": 18.6, "mean_absolute_difference_in_changes_between_members_as_percent_of_their_mean_size": 27.0}, "HSE06 against r²SCAN+rVV10": {"on_each_member's_sign": {"agree": 3, "disagree": 0}, "on_each_pair's_order": {"agree": 3, "disagree": 0}, "mean_difference": -0.319, "mean_absolute_difference_as_percent_of_the_mean_size": 18.8, "mean_absolute_difference_in_changes_between_members_as_percent_of_their_mean_size": 29.2}}}, {"quantity": "the film's energy over the compound's usual crystal, in meV per cation", "methods_and_checks": ["Single points, in VASP unless another code is named, on r²SCAN+rVV10 structures that the learned potential PET-MAD searched, at 0 K with static nuclei. One-shot HSE06 is HSE06's energy and levels on r²SCAN+rVV10's orbitals, without self-consistency. r²SCAN+rVV10's bare surface energies, as means over Wulff shapes, against 17 measured on oxides, nearly all by calorimetry on powders: 28% off on average (our mark is 25%), and 7 are too large in size; the changes between them are 79% off (mark 50%), and 37 of 49 go the right way. This missed our marks. The measurements disagree too: monoclinic ZrO2 has 3.45 J/m² by its heat of solution (Radha et al., 2009), and 1.93 by that of adsorbing water (Drazin and Castro, 2015). r²SCAN+rVV10's shifts of the outer atoms, against 18 from diffraction on TiO2, Al2O3, MgO and ZnO: 64% off on average (our mark is 40%), and 12 are too large in size; 16 of 18 have the right sign. This missed our marks. A search with twice the effort, from another seed, found a lower form, by over 0.02 J/m², in 0 of 40 bare films that keep their phase. The largest gain was 0.00 J/m², or 0% of their mean surface energy. The records give the forms so found, but a film with no such start may have missed as much."], "members": [{"member": "HfO2", "r²SCAN+rVV10": 645.1, "r²SCAN": 571.6, "PBEsol": 520.2, "LDA": 579.7, "one-shot HSE06": 522.5, "HSE06": 520.8}, {"member": "ZrO2", "r²SCAN+rVV10": 590.1, "r²SCAN": 521.0, "PBEsol": 474.8, "LDA": 537.4, "one-shot HSE06": 483.1, "HSE06": 482.7}, {"member": "Hf0.5Zr0.5O2", "r²SCAN+rVV10": 613.5, "r²SCAN": 541.8, "PBEsol": 494.3, "LDA": 555.9, "one-shot HSE06": 498.3, "HSE06": 496.7}], "agreement": {"margin": 3.0, "all methods": {"on_each_member's_sign": {"agree": 3, "disagree": 0}, "on_each_pair's_order": {"agree": 3, "disagree": 0}}, "r²SCAN against r²SCAN+rVV10": {"on_each_member's_sign": {"agree": 3, "disagree": 0}, "on_each_pair's_order": {"agree": 3, "disagree": 0}, "mean_difference": -71.4, "mean_absolute_difference_as_percent_of_the_mean_size": 11.6, "mean_absolute_difference_in_changes_between_members_as_percent_of_their_mean_size": 8.0}, "PBEsol against r²SCAN+rVV10": {"on_each_member's_sign": {"agree": 3, "disagree": 0}, "on_each_pair's_order": {"agree": 3, "disagree": 0}, "mean_difference": -120.0, "mean_absolute_difference_as_percent_of_the_mean_size": 19.4, "mean_absolute_difference_in_changes_between_members_as_percent_of_their_mean_size": 17.5}, "LDA against r²SCAN+rVV10": {"on_each_member's_sign": {"agree": 3, "disagree": 0}, "on_each_pair's_order": {"agree": 3, "disagree": 0}, "mean_difference": -58.6, "mean_absolute_difference_as_percent_of_the_mean_size": 9.5, "mean_absolute_difference_in_changes_between_members_as_percent_of_their_mean_size": 23.1}, "one-shot HSE06 against r²SCAN+rVV10": {"on_each_member's_sign": {"agree": 3, "disagree": 0}, "on_each_pair's_order": {"agree": 3, "disagree": 0}, "mean_difference": -115.0, "mean_absolute_difference_as_percent_of_the_mean_size": 18.7, "mean_absolute_difference_in_changes_between_members_as_percent_of_their_mean_size": 28.4}, "HSE06 against r²SCAN+rVV10": {"on_each_member's_sign": {"agree": 3, "disagree": 0}, "on_each_pair's_order": {"agree": 3, "disagree": 0}, "mean_difference": -116.0, "mean_absolute_difference_as_percent_of_the_mean_size": 18.9, "mean_absolute_difference_in_changes_between_members_as_percent_of_their_mean_size": 30.7}}}, {"quantity": "the film's gap, in eV", "methods_and_checks": ["Single points, in VASP unless another code is named, on r²SCAN+rVV10 structures that the learned potential PET-MAD searched, at 0 K with static nuclei. One-shot HSE06 is HSE06's energy and levels on r²SCAN+rVV10's orbitals, without self-consistency. The crystals' ionisation energies in HSE06, one-shot or self-consistent, against 9 from photoemission on oxides and GaN: 7% off on average (our mark is 10%), and 3 are too large in size; the changes between them are 71% off (mark 50%), and 24 of 27 go the right way. This missed our marks. A search with twice the effort, from another seed, found a lower form, by over 0.02 J/m², in 0 of 40 bare films that keep their phase. The largest gain was 0.00 J/m², or 0% of their mean surface energy. The records give the forms so found, but a film with no such start may have missed as much. One-shot gaps are wider than self-consistent ones by 10% in TiO2, 32% in CeO2, and within 5% of them in our other compounds that had both."], "members": [{"member": "HfO2", "r²SCAN+rVV10": 4.79, "one-shot HSE06": 6.04, "HSE06": 5.94}, {"member": "ZrO2", "r²SCAN+rVV10": 4.4, "one-shot HSE06": 5.61, "HSE06": 5.5}, {"member": "Hf0.5Zr0.5O2", "r²SCAN+rVV10": 4.59, "one-shot HSE06": 5.82, "HSE06": 5.72}], "agreement": {"margin": 0.05, "all methods": {"on_each_member's_sign": {"agree": 3, "disagree": 0}, "on_each_pair's_order": {"agree": 3, "disagree": 0}}, "one-shot HSE06 against r²SCAN+rVV10": {"on_each_member's_sign": {"agree": 3, "disagree": 0}, "on_each_pair's_order": {"agree": 3, "disagree": 0}, "mean_difference": 1.23, "mean_absolute_difference_as_percent_of_the_mean_size": 26.8, "mean_absolute_difference_in_changes_between_members_as_percent_of_their_mean_size": 10.3}, "HSE06 against r²SCAN+rVV10": {"on_each_member's_sign": {"agree": 3, "disagree": 0}, "on_each_pair's_order": {"agree": 3, "disagree": 0}, "mean_difference": 1.13, "mean_absolute_difference_as_percent_of_the_mean_size": 24.5, "mean_absolute_difference_in_changes_between_members_as_percent_of_their_mean_size": 12.8}}}, {"quantity": "the crystal's ionisation energy through the film's faces, as their mean, in eV", "methods_and_checks": ["Single points, in VASP unless another code is named, on r²SCAN+rVV10 structures that the learned potential PET-MAD searched, at 0 K with static nuclei. One-shot HSE06 is HSE06's energy and levels on r²SCAN+rVV10's orbitals, without self-consistency. The crystals' ionisation energies in HSE06, one-shot or self-consistent, against 9 from photoemission on oxides and GaN: 7% off on average (our mark is 10%), and 3 are too large in size; the changes between them are 71% off (mark 50%), and 24 of 27 go the right way. This missed our marks. A search with twice the effort, from another seed, found a lower form, by over 0.02 J/m², in 0 of 40 bare films that keep their phase. The largest gain was 0.00 J/m², or 0% of their mean surface energy. The records give the forms so found, but a film with no such start may have missed as much. One-shot gaps are wider than self-consistent ones by 10% in TiO2, 32% in CeO2, and within 5% of them in our other compounds that had both."], "members": [{"member": "HfO2", "r²SCAN+rVV10": 6.82, "one-shot HSE06": 7.55, "HSE06": 7.49}, {"member": "ZrO2", "r²SCAN+rVV10": 6.77, "one-shot HSE06": 7.5, "HSE06": 7.43}, {"member": "Hf0.5Zr0.5O2", "r²SCAN+rVV10": 6.79, "one-shot HSE06": 7.53, "HSE06": 7.46}], "agreement": {"margin": 0.05, "all methods": {"on_each_member's_sign": {"agree": 3, "disagree": 0}, "on_each_pair's_order": {"agree": 0, "disagree": 0, "too_close_to_tell": 3}}, "one-shot HSE06 against r²SCAN+rVV10": {"on_each_member's_sign": {"agree": 3, "disagree": 0}, "on_each_pair's_order": {"agree": 0, "disagree": 0, "too_close_to_tell": 3}, "mean_difference": 0.733, "mean_absolute_difference_as_percent_of_the_mean_size": 10.8, "mean_absolute_difference_in_changes_between_members_as_percent_of_their_mean_size": null}, "HSE06 against r²SCAN+rVV10": {"on_each_member's_sign": {"agree": 3, "disagree": 0}, "on_each_pair's_order": {"agree": 0, "disagree": 0, "too_close_to_tell": 3}, "mean_difference": 0.667, "mean_absolute_difference_as_percent_of_the_mean_size": 9.8, "mean_absolute_difference_in_changes_between_members_as_percent_of_their_mean_size": null}}}, {"quantity": "the mean surface stress, in N/m", "methods_and_checks": ["Single points, in VASP unless another code is named, on r²SCAN+rVV10 structures that the learned potential PET-MAD searched, at 0 K with static nuclei. One-shot HSE06 is HSE06's energy and levels on r²SCAN+rVV10's orbitals, without self-consistency. It hasn't been checked against measurements. A search with twice the effort, from another seed, found a lower form, by over 0.02 J/m², in 0 of 40 bare films that keep their phase. The largest gain was 0.00 J/m², or 0% of their mean surface energy. The records give the forms so found, but a film with no such start may have missed as much."], "members": [{"member": "HfO2", "r²SCAN+rVV10": -1.34}, {"member": "ZrO2", "r²SCAN+rVV10": -1.23}, {"member": "Hf0.5Zr0.5O2", "r²SCAN+rVV10": -1.13}]}]}